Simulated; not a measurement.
{"formula": "Gd2GeCl2", "space_group": "P-3m1", "property": "effective masses", "method": {"name": "r²SCAN+rVV10 without spin–orbit coupling or phonons, as the bare bands' conductivity masses, averaged over each edge's carriers at 300 K", "program": "The DFT code and BoltzTraP2 26.3.1", "known_error": "We have no test on magnets, whose masses depend strongly on the functional."}, "notes": ["A carrier's mass is the harmonic mean over directions.", "The distance to the next band is the least at one k-point, among the states within 0.1 eV of the edge.", "The masses are averaged over magnetic domains.", "Spin–orbit coupling on its heavy atoms can change the masses markedly.", "The moments are held in their order, which a real crystal may have lost at 300 K. Another order, even of nearly the same energy, can halve or double a heavy mass.", "The remaining notes are on the crystal's structure and ground state.", "r²SCAN+rVV10 can choose the wrong magnetic order, or give one to a crystal that really has none."], "caution": "The crystal's structure or ground state is in some doubt; see the notes after the results.", "structure": {"cell": {"a": 4.123, "c": 9.106}, "sites": [["Gd", "2d", "1/3", "2/3", 0.1794], ["Ge", "1a", 0, 0, 0], ["Cl", "2d", "1/3", "2/3", 0.6513]], "relaxed_in": "r²SCAN+rVV10", "starting_structure": "a calculated one, made by putting other elements into a structure from the Materials Project or the Crystallography Open Database and relaxing it with the learned potential PET-OMat"}, "values": {"electron_mass_mₑ": 0.38, "electron_masses_by_direction_mₑ": {"in the ab plane": 0.29, "along c": 1.0}, "electron_density_of_states_mass_mₑ": 0.94, "effective_density_of_conduction_states_at_300_K_per_cm3": 2.3e+19, "distance_to_the_next_conduction_band_of_its_spin_eV": 0.0, "hole_mass_mₑ": 1.3, "hole_masses_by_direction_mₑ": {"in the ab plane": 0.91, "along c": 22}, "hole_density_of_states_mass_mₑ": 2.4, "effective_density_of_valence_states_at_300_K_per_cm3": 9.2e+19, "distance_to_the_next_valence_band_of_its_spin_eV": 0.0}, "ground_state": {"method": "r²SCAN+rVV10", "program": "dft", "energy_above_hull_meV_per_atom": 0, "magnetic_order": "antiferromagnetic"}, "notes_on_the_results": {"notes": ["The magnetic cell is twice as large as the crystal's primitive cell. That folds the bands, so the next band can be the same one, brought from another wavevector.", "The remaining notes are on the crystal's structure and ground state.", "In r²SCAN+rVV10, a gap as narrow as this crystal's is often half the real one, or less."]}, "run_times": {"this_property": ["r²SCAN+rVV10 single point with band energies, 6 runs (10 atoms, 432 k-points, spin-polarised): from 21 s (bands at 259 k-points) to 94 s (bands at 320 k-points) on 16 vCPUs, summing to 4.0 min.", "BoltzTraP2, band interpolation and Boltzmann transport (10 atoms, 10 bands, 790 irreducible k-points): 29 s on 4 vCPUs (AMD EPYC).", "Together these used 66 vCPU-minutes."]}}